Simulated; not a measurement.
{"formula": "Ga11O15N", "space_group": "P1", "property": "effective masses", "method": {"name": "r²SCAN without spin–orbit coupling or phonons, as the bare bands' conductivity masses, averaged over each edge's carriers at 300 K", "program": "The DFT code and BoltzTraP2 26.3.1", "known_error": "We have no test on bands as narrow as its holes', whose masses depend strongly on the functional, and whose real carriers often hop as small polarons, while in our tests the electrons' masses of 12 semiconductors were 8% off HSE06's."}, "notes": ["A carrier's mass is the harmonic mean over directions.", "The distance to the next band is the least at one k-point, among the states within 0.1 eV of the edge.", "The calculated cell is nearly 2 copies of a smaller one. That folds the bands, so the next band can be the same one, brought from another wavevector.", "The remaining notes are on the crystal's structure and ground state.", "The gap in r²SCAN is typically 20 to 30% too narrow, by our tests."], "values": {"electron_mass_mₑ": 0.26, "electron_masses_by_direction_mₑ": {"at 26° from b": 0.27, "across that direction": 0.26}, "electron_density_of_states_mass_mₑ": 0.26, "effective_density_of_conduction_states_at_300_K_per_cm3": 3.3e+18, "distance_to_the_next_conduction_band_eV": 2.55, "hole_mass_mₑ": 3.3, "hole_masses_by_direction_mₑ": {"at 17° from the normal to the bc plane": 1.4, "at 13° from [1−11]": 5.4, "at 22° from [011]": 45}, "hole_density_of_states_mass_mₑ": 6.4, "effective_density_of_valence_states_at_300_K_per_cm3": 4.1e+20, "distance_to_the_next_valence_band_eV": 0.03}, "structure": {"cell": {"a": 5.799, "b": 5.888, "c": 8.178, "alpha": 89.82, "beta": 88.3, "gamma": 89.79}, "sites": [["Ga", "1a", 0, 0, 0], ["Ga", "1a", 0.0031, 0.5124, 0.0097], ["Ga", "1a", 0.2235, 0.2604, 0.265], ["Ga", "1a", 0.4579, 0.5108, 0.529], ["Ga", "1a", 0.4584, 0.9978, 0.528], ["Ga", "1a", 0.4789, 0.7591, 0.1445], ["Ga", "1a", 0.5001, 0.2485, 0.8815], ["Ga", "1a", 0.7308, 0.7517, 0.7646], ["Ga", "1a", 0.7352, 0.2613, 0.2641], ["Ga", "1a", 0.9576, 0.2548, 0.6477], ["Ga", "1a", 0.9806, 0.742, 0.3791], ["O", "1a", 0.22, 0.7603, 0.023], ["O", "1a", 0.2286, 0.248, 0.0151], ["O", "1a", 0.2348, 0.254, 0.5135], ["O", "1a", 0.2463, 0.7554, 0.4998], ["O", "1a", 0.4787, 0.0293, 0.2746], ["O", "1a", 0.4796, 0.4885, 0.2732], ["O", "1a", 0.4963, 0.9926, 0.7555], ["O", "1a", 0.4981, 0.5083, 0.7571], ["O", "1a", 0.7013, 0.2523, 0.5065], ["O", "1a", 0.7093, 0.753, 0.5185], ["O", "1a", 0.7468, 0.7575, 0.0095], ["O", "1a", 0.7498, 0.2424, 0.0222], ["O", "1a", 0.9631, 0.5088, 0.7776], ["O", "1a", 0.9632, 0.9948, 0.7703], ["O", "1a", 0.9795, 0.0164, 0.2553], ["N", "1a", 0.9797, 0.4801, 0.2496]], "relaxed_in": "r²SCAN", "starting_structure": "a calculated one from the Materials Project"}, "ground_state": {"method": "r²SCAN", "program": "dft", "energy_above_hull_meV_per_atom": 43, "magnetic_order": "none"}, "run_times": {"this_property": ["r²SCAN single point with band energies, 5 runs (27 atoms, 36 k-points): from 28 s (bands at 98 k-points) to 95 s (bands at 320 k-points) on 16 vCPUs (AMD EPYC), summing to 5.2 min.", "BoltzTraP2, band interpolation and Boltzmann transport (27 atoms, 5 bands, 628 irreducible k-points): 7 s on 4 vCPUs (AMD EPYC).", "Together these used 84 vCPU-minutes."]}}